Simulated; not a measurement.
{"formula": "Hf2Pd3Pt", "space_group": "P4mm", "property": "electric field gradients and quadrupole couplings", "method": {"name": "r²SCAN", "program": "our DFT code", "known_error": "These runs use's own PAW data, which differ from the ground state's."}, "notes": ["The gradients are for atoms at rest. Vzz is the tensor's principal value of largest size. A coupling is the size of eQVzz/h, for the isotope's tabulated quadrupole moment Q (Stone, IAEA, INDC(NDS)-0833, 2021). A site's number counts its element's sites in the structure's order.", "Spin–orbit coupling is left out, which can move the gradients at and beside Hf and Pt. In our tests it moved some heavy elements' by next to nothing, and Bi's in Bi₂Se₃ by over half.", "We haven't compared a gradient at Pt with measurement, so the known error doesn't cover it."], "structure": {"cell": {"a": 3.415, "c": 8.707}, "sites": [["Hf", "1a", 0, 0, 0], ["Hf", "1b", 0.5, 0.5, 0.4964], ["Pd", "1a", 0, 0, 0.3382], ["Pd", "1a", 0, 0, 0.6582], ["Pd", "1b", 0.5, 0.5, 0.8312], ["Pt", "1b", 0.5, 0.5, 0.1551]], "relaxed_in": "r²SCAN", "starting_structure": "a calculated one from the Open Quantum Materials Database"}, "values": {"sites": {"Hf1": {"Vzz_1e21_V_per_m2": 6.51, "asymmetry": 0.0, "isotope": "177Hf", "quadrupole_coupling_size_MHz": 530, "highest_NQR_line_MHz": 114}, "Hf2": {"Vzz_1e21_V_per_m2": 1.72, "asymmetry": 0.0, "isotope": "177Hf", "quadrupole_coupling_size_MHz": 140, "highest_NQR_line_MHz": 30.0}, "Pd1": {"Vzz_1e21_V_per_m2": -9.71, "asymmetry": 0.0, "isotope": "105Pd", "quadrupole_coupling_size_MHz": 155, "highest_NQR_line_MHz": 46.5}, "Pd2": {"Vzz_1e21_V_per_m2": -9.63, "asymmetry": 0.0, "isotope": "105Pd", "quadrupole_coupling_size_MHz": 154, "highest_NQR_line_MHz": 46.1}, "Pd3": {"Vzz_1e21_V_per_m2": -8.71, "asymmetry": 0.0, "isotope": "105Pd", "quadrupole_coupling_size_MHz": 139, "highest_NQR_line_MHz": 41.7}, "Pt": {"Vzz_1e21_V_per_m2": -26.4, "asymmetry": 0.0, "Vzz_axis": "along c (along its bonds to Hf and Pd)"}}}, "ground_state": {"method": "r²SCAN", "program": "our DFT code", "energy_above_hull_meV_per_atom": 86, "magnetic_order": "none"}, "notes_on_the_results": {"notes": ["By Löwdin's projections in our DFT code, Pt's d orbitals hold 8.99 electrons, and dxy + dx²−y² − (dxz + dyz)/2 − dz² is 0.00, with z along the axis of Vzz. These counts move charge from anions to cations, so they compare only between sites with like neighbours, and to about 0.03 electron. A positive imbalance makes Vzz more positive, but uneven p orbitals, which aren't counted, often outweigh it.", "The gradient at Pd1, Pd2, Pd3 and Pt is what is left of large parts that cancel. In our repeats of gradients over 0.3 × 10²¹ V/m² that passed our other checks, our DFT code's and VASP's sizes differed by over a quarter at 3 of 36 sites of Pd.", "At Hf1, Hf2, Pd1, Pd2 and Pd3, a coarser mesh of k-points may change the gradient by up to a quarter, or by 0.04 × 10²¹ V/m² where it is small."]}, "run_times": {"this_property": ["Our DFT code, r²SCAN single point with electric field gradients (6 atoms, 3,888 k-points): 1.9 min on 4 vCPUs (Intel Xeon).", "Our DFT code, r²SCAN single point with electric field gradients on a coarser k-mesh as a check (6 atoms, 1,690 k-points): 53 s on 4 vCPUs (Intel Xeon).", "Our DFT code, r²SCAN single point (6 atoms, 800 k-points): 54 s on 4 vCPUs (Intel Xeon).", "Together these used 15 vCPU-minutes."]}}